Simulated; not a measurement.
{"material": "amorphous Al₄₆K₂₅Si₁₆Sr₁₃ oxide", "nominal_atomic_percent": {"Al": 20.31, "K": 11.04, "O": 55.85, "Si": 7.06, "Sr": 5.74}, "how_its_cells_were_made": "The learned potential PET-MAD-S 1.6 cooled 6 melts of about 101 atoms (starting temperature 3500 to 4200 K) at 77 to 91 K/ps, with its pressure corrected to DFT's, to 45% of their starting temperature, and then to 300 K in a few ps. VASP, in r²SCAN+rVV10 without spin, then relaxed each glass's atoms and volume at 0 K. Springs kept the hot anions from pairing. So fast a quench leaves more disorder than a real glass has, and the composition may really crystallise or unmix.", "cell": "Number 4 of 6. One cell's values scatter about the glass's.", "atoms_in_the_cell": {"Al": 21, "K": 11, "O": 58, "Si": 8, "Sr": 5}, "structure": {"method": "A learned potential's quench, last relaxed in r²SCAN+rVV10 by our DFT code.", "cubic_cell_side_angstrom": 11.492, "positions_angstrom": {"Al": [[1.99, 10.62, 4.24], [0.49, 6.23, 9.28], [8.22, 1.0, 5.4], [2.36, 1.13, 8.54], [9.08, 6.06, 8.69], [4.54, 3.13, 9.51], [3.97, 0.68, 5.92], [1.6, 5.74, 0.51], [10.7, 10.5, 5.82], [3.4, 8.41, 0.87], [5.67, 9.6, 10.82], [5.14, 10.97, 8.45], [4.21, 0.64, 11.08], [4.38, 8.76, 3.72], [10.47, 7.26, 5.87], [1.6, 11.04, 1.31], [10.31, 7.42, 11.4], [2.44, 4.47, 9.12], [10.71, 4.27, 4.71], [8.4, 5.21, 5.15], [9.21, 3.18, 7.53]], "K": [[7.59, 1.53, 10.9], [2.54, 8.44, 6.78], [4.61, 4.35, 5.94], [2.19, 6.13, 3.61], [4.95, 0.94, 2.62], [6.62, 6.47, 2.61], [11.38, 8.66, 2.7], [7.14, 9.98, 2.08], [1.1, 2.51, 0.1], [9.87, 4.69, 1.57], [1.53, 9.56, 10.02]], "O": [[0.13, 11.44, 0.38], [10.45, 9.15, 11.16], [11.48, 5.1, 7.99], [8.75, 6.89, 0.54], [5.64, 3.21, 8.15], [2.86, 0.58, 0.66], [10.3, 8.88, 5.29], [4.89, 6.78, 7.16], [4.96, 7.33, 4.59], [3.71, 0.15, 9.31], [10.31, 10.69, 7.56], [5.94, 9.59, 9.06], [2.7, 1.3, 6.88], [4.67, 8.52, 2.07], [3.2, 0.41, 4.42], [4.78, 10.66, 6.68], [9.99, 5.99, 4.63], [5.81, 3.41, 2.69], [10.26, 1.87, 8.02], [7.82, 2.15, 6.82], [10.94, 3.1, 3.51], [8.25, 2.7, 1.64], [9.45, 3.95, 5.95], [2.74, 2.71, 9.21], [7.64, 1.73, 3.94], [6.21, 6.09, 11.49], [9.86, 11.48, 9.94], [4.87, 2.28, 10.96], [3.04, 6.72, 0.57], [6.57, 8.65, 6.25], [1.01, 11.34, 2.95], [0.11, 6.68, 0.82], [5.52, 10.05, 4.24], [7.01, 6.08, 5.64], [8.73, 4.37, 8.65], [5.38, 1.72, 6.02], [0.91, 10.76, 5.61], [10.39, 6.68, 9.81], [6.98, 8.64, 11.4], [0.78, 4.23, 5.53], [4.06, 8.97, 10.85], [8.02, 4.41, 3.66], [9.38, 7.01, 7.23], [1.97, 9.36, 1.2], [9.08, 11.08, 0.96], [9.87, 0.43, 5.09], [1.25, 4.99, 10.35], [2.06, 4.44, 1.54], [5.62, 11.19, 0.02], [4.01, 4.74, 9.86], [0.71, 6.74, 6.06], [1.81, 7.26, 8.98], [7.38, 11.04, 5.94], [0.8, 0.46, 8.91], [2.46, 4.92, 7.4], [7.79, 7.02, 9.5], [6.31, 0.74, 8.41], [2.72, 9.05, 4.16]], "Si": [[1.02, 5.28, 6.76], [10.22, 10.75, 11.4], [7.37, 3.07, 2.94], [5.84, 7.16, 5.97], [7.4, 7.09, 11.11], [6.1, 10.12, 5.73], [6.27, 1.96, 7.36], [10.7, 0.42, 8.58]], "Sr": [[0.95, 1.73, 5.02], [4.46, 7.01, 9.5], [9.92, 1.14, 2.61], [4.49, 4.49, 0.88], [8.29, 9.14, 8.16]]}}, "density": {"method": "The volume that VASP's r²SCAN+rVV10 gave after the learned potential's quench.", "known_error": "It was 4% from the measured density (root mean square) in 45 oxide glasses and dense films.", "g_per_cm3": 2.83}, "thermal_conductivity": {"method": "Calculated by the harmonic theory of Allen and Feldman, in r²SCAN+rVV10 without spin, by our plane-wave PAW DFT code. That relaxed the cell's atoms again at its volume, to 0.003 eV/Å, and found its force constants by perturbation theory, at 500 eV and Γ. They were interpolated to 4×4×4 wavevectors, with the long-ranged forces of the Born charges. A mode's diffusivity sums its couplings to the others by the heat flux, and we gave that sum's delta function a Gaussian's standard deviation of 1.2 meV, which is four spacings of the lower half of the modes. The modes have Bose–Einstein statistics, and the structure is frozen at every temperature. Anharmonicity, the long free paths of sound waves, any electrons' heat and a film's interfaces are left out.", "known_error": "It usually reads low, and it failed its check on films. For about 55 bulk oxide glasses at room temperature, it gave a median 0.8 of the measured value, and 0.65 to 1.1 for eight in ten. About a quarter of those were measured as diffusivities, which we multiplied by our own heat capacities. For 19 oxide and nitride films the median was 0.8 too, but that range was 0.5 to 1.6, and it predicted the changes between one laboratory's films no better than assuming none. In–Zn and In–Ga–Zn oxides read 0.45 to 0.75, and no oxide of Hf or Zr could be checked. Other temperatures are nearly unchecked, and the cold values can be much lower still, as Si₃N₄'s was at 100 K.", "at_300_k_w_per_m_k": 0.686, "along_x_y_and_z_at_300_k_w_per_m_k": [0.688, 0.729, 0.64], "by_temperature_w_per_m_k": {"100 K": 0.369, "150 K": 0.495, "200 K": 0.581, "250 K": 0.641, "300 K": 0.686, "400 K": 0.744, "500 K": 0.779, "600 K": 0.801}}, "dielectric_response": {"method": "Perturbation theory in r²SCAN+rVV10 by our DFT code, on a shifted 2×2×2 mesh, with the ions' part from the harmonic modes at Γ. One soft mode can dominate that part in a cell.", "known_error": "These weren't themselves checked against measurements. In 356 oxide cells both constants were a median 2% above those of a method in VASP, whose static constant erred by about 25% against measured oxides. That one was 1.6 to 1.8 times too high for five of nine films with much La or Zr, and only 0.4 to 0.6 of the four highest measured constants, those of Nb₂O₅, SrTa₂O₆, LaLuO₃ and a bismuth borate.", "electronic_dielectric_constant": 2.5, "static_dielectric_constant": 7.58, "mean_born_charges_e": {"Al": 2.5, "K": 1.18, "O": -1.74, "Si": 2.98, "Sr": 2.38}}, "run_times": ["r²SCAN+rVV10 relaxation, perturbation theory with a field and Allen–Feldman sums in our DFT code (103 atoms): 473 s on 16 vCPUs (AMD EPYC)."]}